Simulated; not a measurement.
{"film": "amorphous Ga–Zn oxide (Ga:Zn = 2:1)", "defect": "an oxygen vacancy", "method": "Plane-wave PAW DFT in VASP 6.6.1, with the potentials In_d, Ga_d_GW, Zn, O and H, at 450 eV, in a periodic amorphous cell of about 72 metal atoms, made self-consistent at the one k-point (¼, ¼, ¼). Each run begins with a rough one in PBEsol, which in a charged cell gives a BRMIX warning, as it starts from neutral atoms. Every run is a single point at a structure that r²SCAN relaxed in our DFT code, in a cell that a learned potential had quenched. A defect's structure is a minimum from a search about one site. It needn't be the lowest there, nor its charge the stable one. The cell has one defect for about 100 O, and a uniform background cancels any charge. Its O are matched to the perfect film's by the least movement, which also names any vacant site, and a distance from the defect is from the nearest of that site and its H. r²SCAN and LAK are meta-GGAs, and HSE06 is a screened hybrid. A shift is a core electron's binding energy, as XPS sees it, less its element's mean in the perfect cell. An initial-state shift has no hole, and is that of the depth of r²SCAN's 1s level, for the metals too. A shift with the hole comes from the cost in total energy of taking an electron from one atom's O 1s, In 3d, Ga 2p or Zn 2p shell and out of the cell, while the valence electrons relax, without spin, and the atoms and the other core electrons are held. That cost less the 1s level's depth is set against its mean over eight O, or two atoms of that metal, drawn at random from the perfect cell, and the difference is added to the initial-state shift. A defect's cell is aligned with the perfect one on the levels of the half of the atoms that lie furthest from the defect. The atoms described are any hydroxyl's O, the nearest metal to any H on metal and, where electrons are trapped, the nearby metal or pair of metals whose spheres gain most s electrons in r²SCAN. Beside an H, those must also match the metals that hold the electrons in our DFT code. If that leaves no O or no metal, the most changed one is added, which is that within 4 Å whose 1s level the defect moves most, up or down. In, Ga and Zn count as bonded to O within 2.65, 2.35 and 2.5 Å, and to H within 2.45, 2.2 and 2.25, and H to O within 1.3.", "film's_making": "The film is modelled by 8 cubic, periodic and stoichiometric cells of 168 atoms, with no surface and no hydrogen of their own. A learned potential cooled each from a melt, at 10 K/ps from 1,900 to 700 K, at no pressure. r²SCAN relaxed the cells to zero pressure, though a cube keeps a shear stress of about 1 GPa, and aged them: it put a vacancy (neutral, and +2) or a proton at each O, or a hydride beside each metal atom, relaxed, undid that and relaxed again, and kept any form that was over 0.04 eV lower with no O–O or metal–metal bond. A wider search can still find lower ones. A sputtered or ALD film isn't made so, and its structure may differ.", "known_errors": "An initial-state shift can have the wrong sign beside a defect: in our first 450 or so defects, r²SCAN's hole added 0.4 to 1.0 eV at a hydroxyl, and took 0.3 to 1.0 eV from a metal with trapped electrons, 0.2 ± 0.1 from a hydride's metal and 0.1 ± 0.2 from an O beside a vacancy. Beside a charged defect that was alone, with no free carriers, the shifts would be roughly 0.2 eV higher for each positive charge and lower for each negative one, which can be 100% of them, and that isn't added. The few drawn atoms leave the zero of the shifts with a hole unsure by about 0.04 eV, or 8% of a shift of 0.5 eV. In five defects' cells, a cutoff of 600 eV or four k-points moved r²SCAN's shifts by at most 0.01 eV, or 2% of their mean size. Between gases, such shifts were within about 5% of those of PySCF with all electrons, though each metal had only two or three gases. No larger cell was tried, and no second code has repeated a film.", "lab_check": "Against hydroxyls' measured O 1s shifts in eight crystalline hydroxides and oxyhydroxides, r²SCAN's were 14% (0.16 eV) off on average, mostly too small, which passes our bar of 25%. LAK's and HSE06's were 12% off. In amorphous InGaZnO₄, ZnGa₂O₄ and ZnAl₂O₄, seven separations of O 1s from a metal's line, less the same in that metal's own oxide, were 92% (0.23 eV) off in r²SCAN, which misses that bar, though the sources themselves scatter by 0.1 to 0.3 eV. The shifts of metal–metal bonds in GaSe and InSe had the right sign and were 33% too small, but are too few for a test. No shift at a vacancy or a hydride was checked.", "series": "XPS shifts: oxygen vacancies in amorphous Ga–Zn oxide (Ga:Zn = 2:1)", "cell": {"name": "cell 6, site 79", "atoms_with_no_defect": "Ga48 Zn24 O96", "side_Å": 12.84, "film's_density_g/cm³": 5.08}, "charge": "+2", "metals_about_the_vacant_site_in_the_perfect_film": "Ga3", "atoms_within_4_Å_of_the_defect_or_described_below,_by_their_numbers_in_this_cell,_xyz_in_Å": "the vacant site: 0.00 0.00 0.00; O 128: 0.55 -0.34 1.36; O 157: 1.00 0.85 -1.17; Ga 40: 1.64 -0.82 -0.38; Ga 24: -0.50 1.74 -0.55; Ga 35: -1.27 -0.28 1.60; O 136: -1.97 0.74 0.14; O 101: 0.04 2.79 0.90; O 120: -1.58 -2.01 -1.86; Ga 20: 1.78 0.49 2.60; O 121: 3.02 -0.64 0.80; O 135: -2.28 -1.78 1.37; O 90: 1.61 -2.62 -0.88; Zn 49: -2.81 -1.98 -0.45; O 160: -1.59 1.00 2.95; O 105: 2.69 -0.72 -2.14; O 79: -1.11 2.86 -1.82; Ga 32: 2.26 0.96 -2.66; Ga 38: -1.18 2.76 2.28; Zn 68: -1.75 -0.91 -3.46", "about_this_form": ["A wider search in r²SCAN has since found a lower form at this site and charge.", "The film doesn't go back once this defect is undone, so its changes include a lasting rearrangement."], "atoms": [{"line": "O 1s of atom 128", "is": "the most changed O within 4 Å", "neighbours_(and_how_many_O_each_metal_has)": "Ga at 1.83 Å (4 O), Ga at 1.93 Å (4 O), Ga at 2.11 Å (5 O)", "from_the_defect_Å": 1.51, "in_the_perfect_film": "Ga at 1.82 Å (4 O), Ga at 1.88 Å (4 O), Zn at 1.99 Å (4 O)", "moved_from_there_Å": 1.29, "initial-state_shift_in_r²SCAN_eV": 0.57, "of_which_the_change_from_the_perfect_film_eV": 0.74, "shift_with_the_hole_eV": {"r²SCAN": 0.42, "LAK": 0.45, "HSE06": 0.44}}, {"line": "Zn 2p of atom 49", "is": "the most changed metal within 4 Å", "neighbours": "O at 1.87, 1.89 and 1.91 Å; nearest metal Ga at 2.91 Å", "from_the_defect_Å": 3.47, "in_the_perfect_film": "O at 1.93, 1.98, 1.99 and 2.02 Å; nearest metal Ga at 3.16 Å", "moved_from_there_Å": 0.59, "initial-state_shift_in_r²SCAN_eV": 0.7, "of_which_the_change_from_the_perfect_film_eV": 0.94, "shift_with_the_hole_eV": {"r²SCAN": 0.65, "LAK": 0.65, "HSE06": 0.72}}], "other_atoms_within_4_Å": {"columns": "the atom (and its neighbours), its distance from the defect in Å, its initial-state shift in r²SCAN, and the change in that from the perfect film, in eV", "rows": ["O 157 (Ga3, was Ga2Zn) 1.76 0.69 0.58", "Ga 40 (5 O, was 4 O) 1.87 0.20 -0.22", "Ga 24 (4 O) 1.89 0.40 0.13", "Ga 35 (4 O) 2.06 0.58 0.28", "O 136 (Ga3, was Ga2Zn) 2.11 0.84 0.72", "O 101 (Ga3) 2.93 0.69 -0.05", "O 120 (GaZn2) 3.16 0.02 0.45", "Ga 20 (4 O) 3.19 0.45 0.32", "O 121 (Ga2Zn) 3.19 -0.15 -0.25", "O 135 (Ga2Zn) 3.20 0.51 0.40", "O 90 (Ga2Zn) 3.20 -0.26 -0.11", "O 160 (Ga4, was Ga3) 3.50 0.81 0.39", "O 105 (Ga3) 3.51 -0.36 -0.73", "O 79 (Ga2Zn) 3.57 0.12 -0.19", "Ga 32 (4 O) 3.62 0.58 0.44", "Ga 38 (4 O) 3.77 0.52 0.19", "Zn 68 (4 O) 3.98 0.10 0.31"]}, "initial-state_shifts_in_r²SCAN_of_the_cell's_95_O": {"mean_change_from_the_perfect_film_of_the_11_within_4_Å_eV": 0.18, "greatest_eV": {"here": 1.34, "at_the_same_sites_in_the_perfect_film": 0.83}, "number_over_+0.8_eV": {"here": 7, "at_the_same_sites_in_the_perfect_film": 1}}, "rough_addition_to_the_shifts_beside_the_defect_if_it_were_alone,_with_no_background_or_free_carriers,_as_a_point_charge_in_the_film's_calculated_static_permittivity_eV": 0.5, "mean_seconds_for_one_hole_on_16_vCPUs,_with_the_last_two_starting_from_r²SCAN's_orbitals": {"the start in PBEsol": 264, "r²SCAN": 346, "LAK": 336, "HSE06": 2900}, "run_times": ["r²SCAN ground state, with core levels and field gradients, in VASP, 2 runs (167 to 168 atoms): 390 to 411 s each on 16 vCPUs (AMD EPYC, Intel Xeon).", "single points with a core hole in r²SCAN, then LAK, then HSE06, in VASP, 2 runs (167 atoms): 3,589 to 4,104 s each on 16 vCPUs (AMD EPYC).", "LAK ground state, with core levels and field gradients, in VASP (167 atoms): 413 s on 16 vCPUs (AMD EPYC).", "HSE06 ground state, with core levels and field gradients, in VASP (167 atoms): 3,290 s on 16 vCPUs (AMD EPYC)."]}